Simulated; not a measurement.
{"formula": "Rb3AgMg2Cl9", "space_group": "P-3m1", "property": "magnetic ground state among collinear orders", "method": {"name": "r²SCAN+rVV10", "program": "dft", "known_error": "On oxides and halides that come out as metals without a U in our tests, it told rightly whether a magnet has a net moment or is an antiferromagnet in 25 of 44, and gave moments to 32 of 38 that have no magnetic order. Its competing phases and elements may have used any of our builds. Put on one zero, their energies agreed within 0.13 meV per atom in nine of ten, but about one magnetic run in fifty ended in another state."}, "notes": ["The moments are spins alone, and a site's is that within a sphere whose radius is about 0.4 of its atom's shortest bond.", "A label such as Cl2 counts that element's sites, in the structure's order.", "Without a U, r²SCAN+rVV10 can turn an insulating oxide or halide with moments into a metal.", "r²SCAN+rVV10 can give a metal moments that are too large, or that the real one lacks, and can choose the wrong order."], "caution": "Some of these results are doubtful; see the notes after them.", "structure": {"cell": {"a": 7.081, "c": 8.729}, "sites": [["Rb", "1a", 0, 0, 0], ["Rb", "2d", "1/3", "2/3", 0.3377], ["Ag", "1b", 0, 0, 0.5], ["Mg", "2d", "1/3", "2/3", 0.8404], ["Cl", "3e", 0.5, 0, 0], ["Cl", "6i", 0.1709, 0.8291, 0.6694]], "relaxed_in": "r²SCAN+rVV10", "starting_structure": "a calculated one from the Alexandria database"}, "values": {"magnetic_order": "ferromagnetic", "kind_of_order_is_decided_in_this_method": false, "net_moment_μB_per_formula_unit": 1.0, "magnetisation_T": 0.031, "site_moments_μB": {"Ag": 0.38, "Cl2": 0.09}, "spin_polarisation_at_fermi_level_percent": -100, "whole_band_gap_of_the_insulating_spin_eV": 4.55, "list_of_orders": [{"order": "parallel spins", "energy_meV_per_magnetic_atom": 0}, {"order": "spins opposed in none of the Ag–Ag pairs at 7.08 Å and all at 8.73 Å", "energy_meV_per_magnetic_atom": 0.6}, {"order": "spins opposed in 1/3 of the Ag–Ag pairs at 7.08 Å and none at 8.73 Å", "energy_meV_per_magnetic_atom": 20}, {"order": "spins opposed in 2/3 of the Ag–Ag pairs at 7.08 Å and all at 8.73 Å", "energy_meV_per_magnetic_atom": 43}]}, "ground_state": {"method": "r²SCAN+rVV10", "program": "dft", "energy_above_hull_meV_per_atom": 48}, "notes_on_the_results": {"notes": ["By their coarse meshes of k-points, the list's energies can be several meV off.", "The polarisation is averaged over about 0.1 eV, and is negative since it favours the minority spin.", "The magnetic order is undecided, since the lowest states are too close to rank with confidence. One of them has opposed spins and no net moment, and the values are for another.", "This is the lowest state found from eight collinear starts. The list's distances and energies, per Ag, are from rougher runs with fewer k-points, on the structure relaxed from parallel spins. With the full k-points, and relaxed only where that promised a gain, the best other state lies 0.4 meV per Ag higher. The list leaves out further states, from +43 up.", "The Ag ions lie on a symmetry axis and, by a rough count from the net moment, may have their d level partly filled. Uniform strains that split it led to no clearly lower state, but no run started from a Jahn–Teller distortion that alternates from ion to ion. So r²SCAN+rVV10 could have missed a gap that needs such a distortion, or an order of the orbitals or charges.", "The ground state's Fermi level lies about 0.2 eV below a gap of about 4.1 eV, with 1 hole between them for every 15 atoms. It is a half-metal, with its gap in the majority spin."]}}